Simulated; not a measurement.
{"series": "CH4* → CH3* + H* on MnP-type RhSi(011)", "what_changes": "the layer that covers the face", "about": "These values are gathered from the members' own records, and the series may have further members that aren't given here. A pair of members is compared in the methods that have both. The methods disagree on it if two put it in opposite orders, each by more than any stated margin, and it's otherwise too close to tell if one is within that margin. Signs are counted likewise. A percentage is null where the mean size is within the margin. Agreement between methods doesn't show that they're right.", "quantities": [{"quantity": "the top above the free molecule, in eV", "methods_and_checks": ["Plane-wave PAW DFT. rev-vdW-DF2 made the structures and vibrations, from starts that learned potentials proposed, and r²SCAN+rVV10, optB88-vdW and RPBE are single points on those structures. optB88-vdW is close kin to rev-vdW-DF2, so their agreement shows little. RPBE has no dispersion, so it binds large fragments too weakly, to the slab and to each other. A star marks what is adsorbed. Energies are electronic, with no zero-point energy unless they say so. PET-MAD ran with D3 dispersion. A covered cell keeps its whole layer, and no barrier to getting through that is counted. Against 15 barriers of small molecules on Ru, Rh, Ir and NiAl, derived from measurements (three are those of functionals that match molecular beams, one of them RPBE), the mean absolute error was 0.41 eV (46% of the mean size) in rev-vdW-DF2, 0.50 (55%) in r²SCAN+rVV10, 0.35 (39%) in optB88-vdW and 0.16 (18%) in RPBE. On average rev-vdW-DF2 put the 7 from the gas 0.56 eV (77%) too low, the 5 splittings on the surface 0.29 eV (31%) too low and the 3 recombinations 0.28 eV (22%) too high. In rev-vdW-DF2, 29 differences between them of over 0.2 eV (0.87 on average) were 58% off, and 86% had the right sign. So rev-vdW-DF2 missed our pass mark (0.2 eV and 25%, with differences under 50% off and 85% right in sign). RPBE met it. Trends between faces are barely tested. No measured case had a halogen, a precursor or a large ligand, or was on Mo or a silicide. That check is of clean faces. Among spectators only two values were checked, water's binding among O on Ru and CO's barrier to burning among O on Rh (with 0.44 of a layer, against the measured 0.5), and the mean absolute error was 0.18 eV (20% of the mean size) in rev-vdW-DF2, 0.33 (37%) in r²SCAN+rVV10, 0.18 (21%) in optB88-vdW and 0.27 (30%) in RPBE. These are too few for a pass."], "members": [{"member": "none", "rev-vdW-DF2": 1.0, "r²SCAN+rVV10": 0.95, "optB88-vdW": 1.07, "RPBE": 1.43}, {"member": "CH3*, 14 in the cell, or 8.8 a nm²", "note": "Its own record lists doubts. ", "r²SCAN+rVV10": 1.86, "optB88-vdW": 1.89, "RPBE": 2.76}]}]}